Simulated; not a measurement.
{"formula": "Y2FeCoAl4", "space_group": "Amm2", "property": "Bader charges", "method": {"name": "r²SCAN, with Bader's analysis of the density", "program": "our DFT code", "known_error": "In our tests on over 100 crystals, our DFT code's and VASP's mean charges of an element differed by 0.01 e in the median, and by about 0.3 e at most, in perchlorates, where our DFT code's match a calculation with all the electrons."}, "notes": ["Sites are numbered by element in the order of the structure's list, and are given only where an element's atoms differ by 0.05 e or more.", "A Bader charge is not an oxidation state: in a salt it's usually smaller, and in an alloy it also counts how the atoms share the space.", "Our own script averages the atoms' charges, and gives any maximum of the density on a bond between two like atoms of a non-metal or metalloid to those atoms.", "Electrons between the atoms, as in an electride, count as an atom's unless the density has a maximum there.", "The remaining notes are on the crystal's structure and ground state.", "r²SCAN puts the magnetic metals Cr, Fe and Co too low in energy beside many of their compounds, so one that has been made can seem unstable, most of all where that element is among its competing phases.", "r²SCAN can give a metal moments that are too large, or that the real one lacks, and can choose the wrong order."], "caution": "The crystal's structure or ground state is in some doubt; see the notes after the results.", "structure": {"cell": {"a": 6.998, "b": 4.018, "c": 10.277}, "sites": [["Y", "2a", 0, 0, 0], ["Y", "2b", 0.5, 0, 0.1238], ["Fe", "2a", 0, 0, 0.2767], ["Co", "2b", 0.5, 0, 0.8497], ["Al", "4c", 0.2005, 0, 0.7235], ["Al", "4c", 0.3114, 0, 0.4047]], "relaxed_in": "r²SCAN", "starting_structure": "a calculated one from the Open Quantum Materials Database"}, "values": {"mean_charges_e": {"Y": 1.58, "Fe": -2.64, "Co": -3.22, "Al": 0.67}, "charges_of_unlike_sites_e": {"Al1": 0.62, "Al2": 0.73}, "mean_basin_volumes_Å3": {"Y": 16.1, "Fe": 26.6, "Co": 27.5, "Al": 14.5}}, "ground_state": {"method": "r²SCAN", "program": "our DFT code", "energy_above_hull_meV_per_atom": 86, "magnetic_order": "antiferromagnetic"}, "notes_on_the_results": {"notes": ["The remaining notes are on the crystal's structure and ground state.", "Against the structure on which the magnetic orders were first compared, the lowest one's relaxation strains the crystal by up to 1.2% and shifts atoms by up to 0.05 Å."]}, "run_times": {"this_property": ["Our DFT code, r²SCAN single point with Bader charges (16 atoms, 300 k-points, spin-polarised): 64 s on 16 vCPUs (AMD EPYC)."]}}